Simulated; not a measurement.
{"material": "amorphous Al₀.₇Si₀.₃N₁.₁ on 4H-SiC", "family": "amorphous insulators on GaN and silicon carbide", "design": {"channel": "4H-SiC", "host": "Al", "guest": "Si", "share": 0.3, "nitrogen": 1}, "what": "one periodic stack of amorphous Al₀.₇Si₀.₃N₁.₁ and 4H-SiC(0001), with two interfaces", "formula": "Al42C120H24N74Si138", "method": "Quenched from the melt with the learned potential PET-MAD, and partly relaxed in r²SCAN with the channel's inner planes held. The barriers use this stack's line-up, HSE06 edges for the channel, and dielectric-dependent PBE0 edges for the vibrating glass. The channel is two mirrored halves, whose backs are capped with hydrogen and face each other across a gap.", "check_against_measurements": {"summary": "Barriers for holes were compared with 18 photoemission values from three groups, mostly of simple oxides on GaN. A change of insulator within one group's values was 0.63 eV off, against 1.03 eV for predicting no change, but among the metal oxides alone it was hardly better than predicting no change. Barriers for electrons failed the same check (1.6 eV off, no better than no change), and oxynitrides, the interface's own dipole and the other properties are unchecked.", "properties": {"barrier for holes": {"bar": "missed, with an error in a change of 0.63 eV, where 0.5 was allowed and predicting no change gives 1.03", "least_change_taken_as_resolved": "0.65 eV"}}, "failed": {"barrier for electrons": "an error in a change of 1.63 eV, against a bar of 0.50 and 1.60 for predicting no change"}}, "known_limit": "Against 12 measured cases on GaN and SiC, ten of this method's conduction edges were within about 0.8 eV, as often high as low. MgO's was about 3 eV too low, and that of an oxide of Al and Ti 1.5 eV too high. So a change in the barrier for electrons between insulators was no better than predicting none.", "caveats": ["By our own rule, a cell is partly crystallised if its cations' strongest Bragg peak is over half a perfect crystal's. Glassy ones have 0.15 to 0.4 of it, and some lie between.", "The hybrid's gaps of these glasses can miss those of real films by about 2 eV either way. Silica's is 9.9 eV against a measured 8.9 (Afanas'ev and Stesmans, 2000), and MgO's barriers on GaN are 2.3 eV for holes and 0.1 for electrons, against a measured 1.2 and 2.8 (Supardan and colleagues, 2019)."], "quench_ps": 13.8, "partly_crystallised": false, "strongest_bragg_peak_of_the_cations": 0.407, "barriers_ev": {"electrons": 0.805, "holes": 0.272}, "r2scan_gap_at_one_k_point_ev": 2.202, "largest_force_left_ev_angstrom": 0.092, "structure_from_learned_potential": {"lattice_angstrom": [[9.228, 5.328, 0.0], [-9.228, 5.328, 0.0], [0.0, 0.0, 45.081]], "sites_fractional": [["Si", 0.0019, 0.4981, 0.608], ["Si", 0.1719, 0.8298, 0.6072], ["Si", 0.0173, 0.0073, 0.6081], ["Si", 0.1739, 0.3351, 0.607], ["Si", 0.3365, 0.6671, 0.6083], ["Si", 0.3409, 0.1638, 0.6071], ["Si", 0.5042, 0.5041, 0.6082], ["Si", 0.6768, 0.8365, 0.6067], ["Si", 0.5039, 0.9984, 0.6093], ["Si", 0.6672, 0.3393, 0.6116], ["Si", 0.8387, 0.6765, 0.6087], ["Si", 0.8393, 0.169, 0.61], ["C", 0.1692, 0.6635, 0.5937], ["C", 0.3396, 0.9967, 0.5934], ["C", 0.1773, 0.1709, 0.5928], ["C", 0.3381, 0.5038, 0.5936], ["C", 0.5056, 0.8348, 0.5948], ["C", 0.5049, 0.336, 0.5946], ["C", 0.6712, 0.6691, 0.5933], ["C", 0.8435, 0.0051, 0.5946], ["C", 0.6699, 0.1699, 0.5972], ["C", 0.8349, 0.5027, 0.5957], ["C", 0.0079, 0.8366, 0.5938], ["C", 0.0024, 0.3323, 0.5941], ["Si", 0.1669, 0.6658, 0.5519], ["Si", 0.3346, 0.9993, 0.5518], ["Si", 0.1683, 0.1672, 0.5517], ["Si", 0.3341, 0.5008, 0.552], ["Si", 0.5004, 0.8336, 0.5523], ["Si", 0.5013, 0.3341, 0.5525], ["Si", 0.6674, 0.6669, 0.5519], ["Si", 0.8356, 0.0014, 0.5524], ["Si", 0.667, 0.1676, 0.5532], ["Si", 0.8328, 0.5001, 0.5529], ["Si", 0.0011, 0.8339, 0.5521], ["Si", 0.9999, 0.3327, 0.5522], ["C", 0.1667, 0.5, 0.5382], ["C", 0.3333, 0.8333, 0.5382], ["C", 0.1667, 1.0, 0.5382], ["C", 0.3333, 0.3333, 0.5382], ["C", 0.5, 0.6667, 0.5382], ["C", 0.5, 0.1667, 0.5382], ["C", 0.6667, 0.5, 0.5382], ["C", 0.8333, 0.8333, 0.5382], ["C", 0.6667, 1.0, 0.5382], ["C", 0.8333, 0.3333, 0.5382], ["C", 0.0, 0.6667, 0.5382], ["C", 0.0, 0.1667, 0.5382], ["Si", 0.1667, 0.5, 0.4962], ["Si", 0.3333, 0.8333, 0.4962], ["Si", 0.1667, 1.0, 0.4962], ["Si", 0.3333, 0.3333, 0.4962], ["Si", 0.5, 0.6667, 0.4962], ["Si", 0.5, 0.1667, 0.4962], ["Si", 0.6667, 0.5, 0.4962], ["Si", 0.8333, 0.8333, 0.4962], ["Si", 0.6667, 1.0, 0.4962], ["Si", 0.8333, 0.3333, 0.4962], ["Si", 0.0, 0.6667, 0.4962], ["Si", 0.0, 0.1667, 0.4962], ["C", 0.1667, 0.6667, 0.4822], ["C", 0.3333, 0.0, 0.4822], ["C", 0.1667, 0.1667, 0.4822], ["C", 0.3333, 0.5, 0.4822], ["C", 0.5, 0.8333, 0.4822], ["C", 0.5, 0.3333, 0.4822], ["C", 0.6667, 0.6667, 0.4822], ["C", 0.8333, 0.0, 0.4822], ["C", 0.6667, 0.1667, 0.4822], ["C", 0.8333, 0.5, 0.4822], ["C", 0.0, 0.8333, 0.4822], ["C", 0.0, 0.3333, 0.4822], ["Si", 0.1667, 0.6667, 0.4403], ["Si", 0.3333, 0.0, 0.4403], ["Si", 0.1667, 0.1667, 0.4403], ["Si", 0.3333, 0.5, 0.4403], ["Si", 0.5, 0.8333, 0.4403], ["Si", 0.5, 0.3333, 0.4403], ["Si", 0.6667, 0.6667, 0.4403], ["Si", 0.8333, 0.0, 0.4403], ["Si", 0.6667, 0.1667, 0.4403], ["Si", 0.8333, 0.5, 0.4403], ["Si", 0.0, 0.8333, 0.4403], ["Si", 0.0, 0.3333, 0.4403], ["C", 1.0, 0.5, 0.4265], ["C", 0.1667, 0.8333, 0.4265], ["C", 0.0, 0.0, 0.4265], ["C", 0.1667, 0.3333, 0.4265], ["C", 0.3333, 0.6667, 0.4265], ["C", 0.3333, 0.1667, 0.4265], ["C", 0.5, 0.5, 0.4265], ["C", 0.6667, 0.8333, 0.4265], ["C", 0.5, 1.0, 0.4265], ["C", 0.6667, 0.3333, 0.4265], ["C", 0.8333, 0.6667, 0.4265], ["C", 0.8333, 0.1667, 0.4265], ["Si", 1.0, 0.5, 0.3845], ["Si", 0.1667, 0.8333, 0.3845], ["Si", 0.0, 0.0, 0.3845], ["Si", 0.1667, 0.3333, 0.3845], ["Si", 0.3333, 0.6667, 0.3845], ["Si", 0.3333, 0.1667, 0.3845], ["Si", 0.5, 0.5, 0.3845], ["Si", 0.6667, 0.8333, 0.3845], ["Si", 0.5, 1.0, 0.3845], ["Si", 0.6667, 0.3333, 0.3845], ["Si", 0.8333, 0.6667, 0.3845], ["Si", 0.8333, 0.1667, 0.3845], ["C", 0.1667, 0.6667, 0.3705], ["C", 0.3333, 0.0, 0.3705], ["C", 0.1667, 0.1667, 0.3705], ["C", 0.3333, 0.5, 0.3705], ["C", 0.5, 0.8333, 0.3705], ["C", 0.5, 0.3333, 0.3705], ["C", 0.6667, 0.6667, 0.3705], ["C", 0.8333, 0.0, 0.3705], ["C", 0.6667, 0.1667, 0.3705], ["C", 0.8333, 0.5, 0.3705], ["C", 0.0, 0.8333, 0.3705], ["C", 0.0, 0.3333, 0.3705], ["H", 0.1667, 0.6667, 0.3468], ["H", 0.3333, 0.0, 0.3468], ["H", 0.1667, 0.1667, 0.3468], ["H", 0.3333, 0.5, 0.3468], ["H", 0.5, 0.8333, 0.3468], ["H", 0.5, 0.3333, 0.3468], ["H", 0.6667, 0.6667, 0.3468], ["H", 0.8333, 0.0, 0.3468], ["H", 0.6667, 0.1667, 0.3468], ["H", 0.8333, 0.5, 0.3468], ["H", 0.0, 0.8333, 0.3468], ["H", 0.0, 0.3333, 0.3468], ["Si", 0.9999, 0.5031, 0.0017], ["Si", 0.1683, 0.8403, 0.002], ["Si", 0.0003, 0.0051, 0.9985], ["Si", 0.1623, 0.3357, 0.9993], ["Si", 0.3315, 0.6676, 0.0006], ["Si", 0.3363, 0.1782, 0.9999], ["Si", 0.5005, 0.507, 0.9985], ["Si", 0.6655, 0.8388, 0.9989], ["Si", 0.501, 0.0044, 0.0007], ["Si", 0.6671, 0.3385, 0.9984], ["Si", 0.8385, 0.6743, 0.9967], ["Si", 0.8325, 0.1724, 0.0008], ["C", 0.1674, 0.6709, 0.0151], ["C", 0.3366, 0.0097, 0.0143], ["C", 0.1671, 0.1716, 0.0134], ["C", 0.3321, 0.5012, 0.0134], ["C", 0.499, 0.8357, 0.0138], ["C", 0.5022, 0.342, 0.0134], ["C", 0.6691, 0.6722, 0.0118], ["C", 0.8317, 0.0034, 0.0134], ["C", 0.6664, 0.1712, 0.0141], ["C", 0.8328, 0.5059, 0.013], ["C", 0.999, 0.8378, 0.0136], ["C", 0.9991, 0.3353, 0.0149], ["Si", 0.1668, 0.6672, 0.0564], ["Si", 0.3341, 0.0022, 0.0561], ["Si", 0.1667, 0.1675, 0.0555], ["Si", 0.3331, 0.4996, 0.0556], ["Si", 0.5001, 0.8337, 0.0559], ["Si", 0.5005, 0.3351, 0.0555], ["Si", 0.6675, 0.6675, 0.0549], ["Si", 0.8329, 0.0002, 0.0555], ["Si", 0.6667, 0.1676, 0.0559], ["Si", 0.8329, 0.5015, 0.0553], ["Si", 0.999, 0.8336, 0.0555], ["Si", 1.0, 0.3332, 0.0563], ["C", 0.1667, 0.5, 0.0697], ["C", 0.3333, 0.8333, 0.0697], ["C", 0.1667, 1.0, 0.0697], ["C", 0.3333, 0.3333, 0.0697], ["C", 0.5, 0.6667, 0.0697], ["C", 0.5, 0.1667, 0.0697], ["C", 0.6667, 0.5, 0.0697], ["C", 0.8333, 0.8333, 0.0697], ["C", 0.6667, 1.0, 0.0697], ["C", 0.8333, 0.3333, 0.0697], ["C", 0.0, 0.6667, 0.0697], ["C", 0.0, 0.1667, 0.0697], ["Si", 0.1667, 0.5, 0.1117], ["Si", 0.3333, 0.8333, 0.1117], ["Si", 0.1667, 1.0, 0.1117], ["Si", 0.3333, 0.3333, 0.1117], ["Si", 0.5, 0.6667, 0.1117], ["Si", 0.5, 0.1667, 0.1117], ["Si", 0.6667, 0.5, 0.1117], ["Si", 0.8333, 0.8333, 0.1117], ["Si", 0.6667, 1.0, 0.1117], ["Si", 0.8333, 0.3333, 0.1117], ["Si", 0.0, 0.6667, 0.1117], ["Si", 0.0, 0.1667, 0.1117], ["C", 0.1667, 0.6667, 0.1257], ["C", 0.3333, 0.0, 0.1257], ["C", 0.1667, 0.1667, 0.1257], ["C", 0.3333, 0.5, 0.1257], ["C", 0.5, 0.8333, 0.1257], ["C", 0.5, 0.3333, 0.1257], ["C", 0.6667, 0.6667, 0.1257], ["C", 0.8333, 0.0, 0.1257], ["C", 0.6667, 0.1667, 0.1257], ["C", 0.8333, 0.5, 0.1257], ["C", 0.0, 0.8333, 0.1257], ["C", 0.0, 0.3333, 0.1257], ["Si", 0.1667, 0.6667, 0.1676], ["Si", 0.3333, 0.0, 0.1676], ["Si", 0.1667, 0.1667, 0.1676], ["Si", 0.3333, 0.5, 0.1676], ["Si", 0.5, 0.8333, 0.1676], ["Si", 0.5, 0.3333, 0.1676], ["Si", 0.6667, 0.6667, 0.1676], ["Si", 0.8333, 0.0, 0.1676], ["Si", 0.6667, 0.1667, 0.1676], ["Si", 0.8333, 0.5, 0.1676], ["Si", 0.0, 0.8333, 0.1676], ["Si", 0.0, 0.3333, 0.1676], ["C", 1.0, 0.5, 0.1814], ["C", 0.1667, 0.8333, 0.1814], ["C", 0.0, 0.0, 0.1814], ["C", 0.1667, 0.3333, 0.1814], ["C", 0.3333, 0.6667, 0.1814], ["C", 0.3333, 0.1667, 0.1814], ["C", 0.5, 0.5, 0.1814], ["C", 0.6667, 0.8333, 0.1814], ["C", 0.5, 1.0, 0.1814], ["C", 0.6667, 0.3333, 0.1814], ["C", 0.8333, 0.6667, 0.1814], ["C", 0.8333, 0.1667, 0.1814], ["Si", 1.0, 0.5, 0.2234], ["Si", 0.1667, 0.8333, 0.2234], ["Si", 0.0, 0.0, 0.2234], ["Si", 0.1667, 0.3333, 0.2234], ["Si", 0.3333, 0.6667, 0.2234], ["Si", 0.3333, 0.1667, 0.2234], ["Si", 0.5, 0.5, 0.2234], ["Si", 0.6667, 0.8333, 0.2234], ["Si", 0.5, 1.0, 0.2234], ["Si", 0.6667, 0.3333, 0.2234], ["Si", 0.8333, 0.6667, 0.2234], ["Si", 0.8333, 0.1667, 0.2234], ["C", 0.1667, 0.6667, 0.2374], ["C", 0.3333, 0.0, 0.2374], ["C", 0.1667, 0.1667, 0.2374], ["C", 0.3333, 0.5, 0.2374], ["C", 0.5, 0.8333, 0.2374], ["C", 0.5, 0.3333, 0.2374], ["C", 0.6667, 0.6667, 0.2374], ["C", 0.8333, 0.0, 0.2374], ["C", 0.6667, 0.1667, 0.2374], ["C", 0.8333, 0.5, 0.2374], ["C", 0.0, 0.8333, 0.2374], ["C", 0.0, 0.3333, 0.2374], ["H", 0.1667, 0.6667, 0.2611], ["H", 0.3333, 0.0, 0.2611], ["H", 0.1667, 0.1667, 0.2611], ["H", 0.3333, 0.5, 0.2611], ["H", 0.5, 0.8333, 0.2611], ["H", 0.5, 0.3333, 0.2611], ["H", 0.6667, 0.6667, 0.2611], ["H", 0.8333, 0.0, 0.2611], ["H", 0.6667, 0.1667, 0.2611], ["H", 0.8333, 0.5, 0.2611], ["H", 0.0, 0.8333, 0.2611], ["H", 0.0, 0.3333, 0.2611], ["Al", 0.2221, 0.7418, 0.8847], ["N", 0.1822, 0.823, 0.6459], ["Si", 0.9369, 0.6823, 0.9281], ["N", 0.6609, 0.8446, 0.959], ["Al", 0.6803, 0.5266, 0.7338], ["Al", 0.3309, 0.009, 0.9527], ["Al", 0.3216, 0.4973, 0.9425], ["N", 0.6858, 0.5555, 0.6915], ["N", 0.4532, 0.5214, 0.7949], ["Al", 0.2136, 0.1918, 0.6634], ["N", 0.7033, 0.2212, 0.7652], ["N", 0.2704, 0.4122, 0.7467], ["N", 0.8639, 0.5648, 0.749], ["N", 0.8797, 0.8796, 0.6918], ["N", 0.0037, 0.237, 0.8629], ["Si", 0.3377, 0.4932, 0.823], ["N", 0.4671, 0.948, 0.8056], ["Al", 0.0131, 0.0888, 0.8847], ["Al", 0.6748, 0.1744, 0.6679], ["Al", 0.1192, 0.4099, 0.8849], ["N", 0.1054, 0.5618, 0.865], ["N", 0.7638, 0.3464, 0.8657], ["N", 0.3379, 0.1834, 0.9597], ["N", 0.7967, 0.978, 0.744], ["N", 0.8338, 0.6821, 0.9571], ["N", 0.4439, 0.651, 0.8436], ["N", 0.5592, 0.2913, 0.8112], ["Si", 0.2522, 0.9769, 0.7319], ["Si", 0.1225, 0.383, 0.7208], ["Al", 0.6659, 0.6844, 0.9423], ["N", 0.6443, 0.71, 0.8984], ["N", 0.5015, 0.5103, 0.6458], ["N", 0.6818, 0.847, 0.6453], ["N", 0.9096, 0.5091, 0.8062], ["Si", 0.1273, 0.3424, 0.7759], ["N", 0.6542, 0.326, 0.961], ["N", 0.8422, 0.6083, 0.8979], ["N", 0.9563, 0.853, 0.7904], ["Si", 0.4484, 0.5928, 0.7619], ["Si", 0.7508, 0.8972, 0.8814], ["Al", 0.5357, 0.1349, 0.7895], ["N", 0.4232, 0.0404, 0.749], ["N", 0.6648, 0.3476, 0.6528], ["N", 0.167, 0.4491, 0.8089], ["N", 0.5342, 0.3291, 0.7348], ["Al", 0.345, 0.8378, 0.7697], ["N", 0.0149, 0.6637, 0.6877], ["N", 0.4992, 0.0027, 0.9611], ["N", 0.5621, 0.7515, 0.692], ["N", 0.0123, 0.5016, 0.9643], ["Al", 0.1657, 0.6747, 0.9508], ["N", 0.5556, 0.4048, 0.9023], ["Si", 0.7168, 0.7284, 0.6756], ["Si", 0.5152, 0.8158, 0.6617], ["Al", 0.3448, 0.3058, 0.8839], ["N", 0.1509, 0.337, 0.9591], ["N", 0.9583, 0.359, 0.9107], ["N", 0.8356, 0.0371, 0.9066], ["N", 0.1698, 0.0802, 0.742], ["Si", 0.9871, 0.3478, 0.9474], ["Al", 0.8049, 0.1605, 0.7396], ["N", 0.1679, 0.5025, 0.6913], ["Si", 0.5804, 0.1962, 0.735], ["Si", 0.5381, 0.4145, 0.6716], ["N", 0.3309, 0.6634, 0.9615], ["Al", 0.604, 0.8113, 0.7304], ["Al", 0.0113, 0.7106, 0.7845], ["Al", 0.8375, 0.0149, 0.9463], ["N", 0.2477, 0.9813, 0.6941], ["Al", 0.8181, 0.1954, 0.8833], ["N", 0.1793, 0.3342, 0.6449], ["N", 0.3628, 0.341, 0.6891], ["N", 0.6866, 0.1734, 0.7082], ["Al", 0.0219, 0.8432, 0.6683], ["Si", 0.5933, 0.2727, 0.8834], ["N", 0.4356, 0.7428, 0.7544], ["Al", 0.7344, 0.4269, 0.8294], ["Al", 0.8591, 0.4105, 0.7699], ["N", 0.1833, 0.754, 0.8063], ["N", 0.3262, 0.8959, 0.8608], ["N", 0.6943, 0.5728, 0.8456], ["Si", 0.3236, 0.9874, 0.6612], ["N", 0.8407, 0.1687, 0.6501], ["N", 0.6099, 0.1429, 0.9046], ["N", 0.6464, 0.9542, 0.8623], ["Al", 0.562, 0.8645, 0.8265], ["Al", 0.5957, 0.6318, 0.822], ["N", 0.4983, 0.5127, 0.9584], ["N", 0.3052, 0.3296, 0.8408], ["Al", 0.1032, 0.257, 0.8295], ["Al", 0.8709, 0.8513, 0.8268], ["Al", 0.1299, 0.0441, 0.7847], ["N", 0.4332, 0.2021, 0.8658], ["N", 0.9984, 0.0204, 0.9613], ["Al", 0.4455, 0.6583, 0.8856], ["N", 0.8429, 0.6969, 0.6466], ["Al", 0.0212, 0.6667, 0.7266], ["Al", 0.4826, 0.8312, 0.9443], ["N", 0.037, 0.0199, 0.6465], ["N", 0.1629, 0.8047, 0.7487], ["Al", 0.8681, 0.0069, 0.6616], ["N", 0.9996, 0.3517, 0.7513], ["Si", 0.3987, 0.2239, 0.8301], ["N", 0.274, 0.0587, 0.8123], ["N", 0.7005, 0.8226, 0.8095], ["Al", 0.3405, 0.2837, 0.7295], ["N", 0.8344, 0.1845, 0.9611], ["N", 0.4985, 0.9859, 0.6522], ["N", 0.003, 0.4921, 0.6464], ["Al", 0.4975, 0.9653, 0.8823], ["Al", 0.0925, 0.5688, 0.8236], ["Al", 0.3315, 0.4922, 0.6667], ["N", 0.1829, 0.168, 0.9042], ["Al", 0.6594, 0.1736, 0.9445], ["Al", 0.9746, 0.0313, 0.7214], ["N", 0.092, 0.6937, 0.916], ["Al", 0.9302, 0.4999, 0.8871], ["Si", 0.141, 0.6338, 0.6671], ["N", 0.6322, 0.663, 0.749], ["Si", 0.6824, 0.5752, 0.8838], ["Al", 0.7801, 0.835, 0.7722], ["Al", 0.5211, 0.3593, 0.9435], ["N", 0.9034, 0.9172, 0.8636], ["Si", 0.3028, 0.9141, 0.8243], ["Al", 0.161, 0.1648, 0.9435], ["N", 0.3089, 0.4773, 0.901], ["N", 0.0764, 0.1807, 0.7923], ["N", 0.1808, 0.8427, 0.9648], ["N", 0.3409, 0.1408, 0.6444], ["N", 0.0347, 0.2143, 0.7017], ["N", 0.4122, 0.7953, 0.9059], ["Al", 0.8372, 0.5388, 0.6669], ["N", 0.3422, 0.673, 0.6485], ["Al", 0.024, 0.3292, 0.6655]]}, "structure_after_r2scan": {"lattice_angstrom": [[9.228, 5.328, 0.0], [-9.228, 5.328, 0.0], [0.0, 0.0, 45.081]], "sites_fractional": [["Si", 0.9985, 0.4952, 0.6076], ["Si", 0.1678, 0.8269, 0.6071], ["Si", 0.0121, 0.0036, 0.6081], ["Si", 0.1707, 0.3318, 0.6068], ["Si", 0.3322, 0.6633, 0.6083], ["Si", 0.3358, 0.1601, 0.6077], ["Si", 0.501, 0.5011, 0.6083], ["Si", 0.6728, 0.8332, 0.6067], ["Si", 0.4999, 0.995, 0.6093], ["Si", 0.6635, 0.3351, 0.6114], ["Si", 0.8343, 0.672, 0.6083], ["Si", 0.8354, 0.1653, 0.6098], ["C", 0.1664, 0.6614, 0.5937], ["C", 0.3364, 0.9945, 0.5936], ["C", 0.1731, 0.1674, 0.5929], ["C", 0.3353, 0.5009, 0.5936], ["C", 0.5018, 0.8316, 0.5948], ["C", 0.5009, 0.3326, 0.5949], ["C", 0.6676, 0.6661, 0.5932], ["C", 0.8394, 0.0018, 0.5945], ["C", 0.6668, 0.1667, 0.5971], ["C", 0.8317, 0.4994, 0.5955], ["C", 0.004, 0.8335, 0.5937], ["C", 0.9996, 0.3296, 0.594], ["Si", 0.1666, 0.6654, 0.5519], ["Si", 0.3341, 0.9989, 0.552], ["Si", 0.1678, 0.1667, 0.5518], ["Si", 0.3337, 0.5004, 0.552], ["Si", 0.4997, 0.8329, 0.5523], ["Si", 0.5005, 0.3334, 0.5527], ["Si", 0.6668, 0.6664, 0.5519], ["Si", 0.8351, 0.0009, 0.5524], ["Si", 0.6663, 0.1669, 0.5531], ["Si", 0.8321, 0.4995, 0.5528], ["Si", 0.0007, 0.8334, 0.5521], ["Si", 0.9994, 0.332, 0.5522], ["C", 0.1667, 0.5, 0.5382], ["C", 0.3333, 0.8333, 0.5382], ["C", 0.1667, 1.0, 0.5382], ["C", 0.3333, 0.3333, 0.5382], ["C", 0.5, 0.6667, 0.5382], ["C", 0.5, 0.1667, 0.5382], ["C", 0.6667, 0.5, 0.5382], ["C", 0.8333, 0.8333, 0.5382], ["C", 0.6667, 1.0, 0.5382], ["C", 0.8333, 0.3333, 0.5382], ["C", 0.0, 0.6667, 0.5382], ["C", 0.0, 0.1667, 0.5382], ["Si", 0.1667, 0.5, 0.4962], ["Si", 0.3333, 0.8333, 0.4962], ["Si", 0.1667, 1.0, 0.4962], ["Si", 0.3333, 0.3333, 0.4962], ["Si", 0.5, 0.6667, 0.4962], ["Si", 0.5, 0.1667, 0.4962], ["Si", 0.6667, 0.5, 0.4962], ["Si", 0.8333, 0.8333, 0.4962], ["Si", 0.6667, 1.0, 0.4962], ["Si", 0.8333, 0.3333, 0.4962], ["Si", 0.0, 0.6667, 0.4962], ["Si", 0.0, 0.1667, 0.4962], ["C", 0.1667, 0.6667, 0.4822], ["C", 0.3333, 0.0, 0.4822], ["C", 0.1667, 0.1667, 0.4822], ["C", 0.3333, 0.5, 0.4822], ["C", 0.5, 0.8333, 0.4822], ["C", 0.5, 0.3333, 0.4822], ["C", 0.6667, 0.6667, 0.4822], ["C", 0.8333, 0.0, 0.4822], ["C", 0.6667, 0.1667, 0.4822], ["C", 0.8333, 0.5, 0.4822], ["C", 0.0, 0.8333, 0.4822], ["C", 0.0, 0.3333, 0.4822], ["Si", 0.1667, 0.6667, 0.4403], ["Si", 0.3333, 0.0, 0.4403], ["Si", 0.1667, 0.1667, 0.4403], ["Si", 0.3333, 0.5, 0.4403], ["Si", 0.5, 0.8333, 0.4403], ["Si", 0.5, 0.3333, 0.4403], ["Si", 0.6667, 0.6667, 0.4403], ["Si", 0.8333, 0.0, 0.4403], ["Si", 0.6667, 0.1667, 0.4403], ["Si", 0.8333, 0.5, 0.4403], ["Si", 0.0, 0.8333, 0.4403], ["Si", 0.0, 0.3333, 0.4403], ["C", 1.0, 0.5, 0.4265], ["C", 0.1667, 0.8333, 0.4265], ["C", 0.0, 0.0, 0.4265], ["C", 0.1667, 0.3333, 0.4265], ["C", 0.3333, 0.6667, 0.4265], ["C", 0.3333, 0.1667, 0.4265], ["C", 0.5, 0.5, 0.4265], ["C", 0.6667, 0.8333, 0.4265], ["C", 0.5, 1.0, 0.4265], ["C", 0.6667, 0.3333, 0.4265], ["C", 0.8333, 0.6667, 0.4265], ["C", 0.8333, 0.1667, 0.4265], ["Si", 1.0, 0.5, 0.3845], ["Si", 0.1667, 0.8333, 0.3845], ["Si", 0.0, 0.0, 0.3845], ["Si", 0.1667, 0.3333, 0.3845], ["Si", 0.3333, 0.6667, 0.3845], ["Si", 0.3333, 0.1667, 0.3845], ["Si", 0.5, 0.5, 0.3845], ["Si", 0.6667, 0.8333, 0.3845], ["Si", 0.5, 1.0, 0.3845], ["Si", 0.6667, 0.3333, 0.3845], ["Si", 0.8333, 0.6667, 0.3845], ["Si", 0.8333, 0.1667, 0.3845], ["C", 0.1667, 0.6667, 0.3705], ["C", 0.3333, 0.0, 0.3705], ["C", 0.1667, 0.1667, 0.3705], ["C", 0.3333, 0.5, 0.3705], ["C", 0.5, 0.8333, 0.3705], ["C", 0.5, 0.3333, 0.3705], ["C", 0.6667, 0.6667, 0.3705], ["C", 0.8333, 0.0, 0.3705], ["C", 0.6667, 0.1667, 0.3705], ["C", 0.8333, 0.5, 0.3705], ["C", 0.0, 0.8333, 0.3705], ["C", 0.0, 0.3333, 0.3705], ["H", 0.1667, 0.6667, 0.3468], ["H", 0.3333, 0.0, 0.3468], ["H", 0.1667, 0.1667, 0.3468], ["H", 0.3333, 0.5, 0.3468], ["H", 0.5, 0.8333, 0.3468], ["H", 0.5, 0.3333, 0.3468], ["H", 0.6667, 0.6667, 0.3468], ["H", 0.8333, 0.0, 0.3468], ["H", 0.6667, 0.1667, 0.3468], ["H", 0.8333, 0.5, 0.3468], ["H", 0.0, 0.8333, 0.3468], ["H", 0.0, 0.3333, 0.3468], ["Si", 0.9957, 0.4979, 0.0015], ["Si", 0.1642, 0.8345, 0.0014], ["Si", 0.996, 0.9999, 0.9986], ["Si", 0.1582, 0.3307, 0.9993], ["Si", 0.3276, 0.6623, 0.0006], ["Si", 0.3323, 0.1734, 0.9999], ["Si", 0.4967, 0.5018, 0.9985], ["Si", 0.6617, 0.8333, 0.999], ["Si", 0.4979, 0.9991, 0.0007], ["Si", 0.6632, 0.3332, 0.9982], ["Si", 0.8347, 0.6693, 0.9967], ["Si", 0.8286, 0.1671, 0.0009], ["C", 0.1638, 0.666, 0.015], ["C", 0.3333, 0.005, 0.0141], ["C", 0.1638, 0.1673, 0.0134], ["C", 0.3289, 0.4967, 0.0134], ["C", 0.4957, 0.8311, 0.0138], ["C", 0.4991, 0.3375, 0.0133], ["C", 0.6658, 0.6677, 0.0119], ["C", 0.8282, 0.9989, 0.0135], ["C", 0.6633, 0.1669, 0.0141], ["C", 0.8295, 0.5013, 0.0129], ["C", 0.9964, 0.8337, 0.0134], ["C", 0.9957, 0.331, 0.0149], ["Si", 0.1661, 0.6664, 0.0562], ["Si", 0.3336, 0.0015, 0.0559], ["Si", 0.1662, 0.1668, 0.0555], ["Si", 0.3323, 0.4987, 0.0556], ["Si", 0.4994, 0.8329, 0.0559], ["Si", 0.4999, 0.3343, 0.0554], ["Si", 0.667, 0.6667, 0.0549], ["Si", 0.8321, 0.9993, 0.0555], ["Si", 0.6661, 0.1668, 0.0559], ["Si", 0.8323, 0.5006, 0.0552], ["Si", 0.9985, 0.8327, 0.0554], ["Si", 0.9993, 0.3324, 0.0563], ["C", 0.1667, 0.5, 0.0697], ["C", 0.3333, 0.8333, 0.0697], ["C", 0.1667, 1.0, 0.0697], ["C", 0.3333, 0.3333, 0.0697], ["C", 0.5, 0.6667, 0.0697], ["C", 0.5, 0.1667, 0.0697], ["C", 0.6667, 0.5, 0.0697], ["C", 0.8333, 0.8333, 0.0697], ["C", 0.6667, 1.0, 0.0697], ["C", 0.8333, 0.3333, 0.0697], ["C", 0.0, 0.6667, 0.0697], ["C", 0.0, 0.1667, 0.0697], ["Si", 0.1667, 0.5, 0.1117], ["Si", 0.3333, 0.8333, 0.1117], ["Si", 0.1667, 1.0, 0.1117], ["Si", 0.3333, 0.3333, 0.1117], ["Si", 0.5, 0.6667, 0.1117], ["Si", 0.5, 0.1667, 0.1117], ["Si", 0.6667, 0.5, 0.1117], ["Si", 0.8333, 0.8333, 0.1117], ["Si", 0.6667, 1.0, 0.1117], ["Si", 0.8333, 0.3333, 0.1117], ["Si", 0.0, 0.6667, 0.1117], ["Si", 0.0, 0.1667, 0.1117], ["C", 0.1667, 0.6667, 0.1257], ["C", 0.3333, 0.0, 0.1257], ["C", 0.1667, 0.1667, 0.1257], ["C", 0.3333, 0.5, 0.1257], ["C", 0.5, 0.8333, 0.1257], ["C", 0.5, 0.3333, 0.1257], ["C", 0.6667, 0.6667, 0.1257], ["C", 0.8333, 0.0, 0.1257], ["C", 0.6667, 0.1667, 0.1257], ["C", 0.8333, 0.5, 0.1257], ["C", 0.0, 0.8333, 0.1257], ["C", 0.0, 0.3333, 0.1257], ["Si", 0.1667, 0.6667, 0.1676], ["Si", 0.3333, 0.0, 0.1676], ["Si", 0.1667, 0.1667, 0.1676], ["Si", 0.3333, 0.5, 0.1676], ["Si", 0.5, 0.8333, 0.1676], ["Si", 0.5, 0.3333, 0.1676], ["Si", 0.6667, 0.6667, 0.1676], ["Si", 0.8333, 0.0, 0.1676], ["Si", 0.6667, 0.1667, 0.1676], ["Si", 0.8333, 0.5, 0.1676], ["Si", 0.0, 0.8333, 0.1676], ["Si", 0.0, 0.3333, 0.1676], ["C", 1.0, 0.5, 0.1814], ["C", 0.1667, 0.8333, 0.1814], ["C", 0.0, 0.0, 0.1814], ["C", 0.1667, 0.3333, 0.1814], ["C", 0.3333, 0.6667, 0.1814], ["C", 0.3333, 0.1667, 0.1814], ["C", 0.5, 0.5, 0.1814], ["C", 0.6667, 0.8333, 0.1814], ["C", 0.5, 1.0, 0.1814], ["C", 0.6667, 0.3333, 0.1814], ["C", 0.8333, 0.6667, 0.1814], ["C", 0.8333, 0.1667, 0.1814], ["Si", 1.0, 0.5, 0.2234], ["Si", 0.1667, 0.8333, 0.2234], ["Si", 0.0, 0.0, 0.2234], ["Si", 0.1667, 0.3333, 0.2234], ["Si", 0.3333, 0.6667, 0.2234], ["Si", 0.3333, 0.1667, 0.2234], ["Si", 0.5, 0.5, 0.2234], ["Si", 0.6667, 0.8333, 0.2234], ["Si", 0.5, 1.0, 0.2234], ["Si", 0.6667, 0.3333, 0.2234], ["Si", 0.8333, 0.6667, 0.2234], ["Si", 0.8333, 0.1667, 0.2234], ["C", 0.1667, 0.6667, 0.2374], ["C", 0.3333, 0.0, 0.2374], ["C", 0.1667, 0.1667, 0.2374], ["C", 0.3333, 0.5, 0.2374], ["C", 0.5, 0.8333, 0.2374], ["C", 0.5, 0.3333, 0.2374], ["C", 0.6667, 0.6667, 0.2374], ["C", 0.8333, 0.0, 0.2374], ["C", 0.6667, 0.1667, 0.2374], ["C", 0.8333, 0.5, 0.2374], ["C", 0.0, 0.8333, 0.2374], ["C", 0.0, 0.3333, 0.2374], ["H", 0.1667, 0.6667, 0.2611], ["H", 0.3333, 0.0, 0.2611], ["H", 0.1667, 0.1667, 0.2611], ["H", 0.3333, 0.5, 0.2611], ["H", 0.5, 0.8333, 0.2611], ["H", 0.5, 0.3333, 0.2611], ["H", 0.6667, 0.6667, 0.2611], ["H", 0.8333, 0.0, 0.2611], ["H", 0.6667, 0.1667, 0.2611], ["H", 0.8333, 0.5, 0.2611], ["H", 0.0, 0.8333, 0.2611], ["H", 0.0, 0.3333, 0.2611], ["Al", 0.2094, 0.7237, 0.8847], ["N", 0.1743, 0.8177, 0.6459], ["Si", 0.9244, 0.6621, 0.9282], ["N", 0.6545, 0.8361, 0.9592], ["Al", 0.6699, 0.5107, 0.7334], ["Al", 0.3268, 0.0028, 0.9533], ["Al", 0.3141, 0.4874, 0.9426], ["N", 0.679, 0.5463, 0.6915], ["N", 0.4367, 0.4991, 0.795], ["Al", 0.1994, 0.1853, 0.6645], ["N", 0.6902, 0.2026, 0.7655], ["N", 0.2567, 0.392, 0.7467], ["N", 0.8543, 0.5477, 0.7488], ["N", 0.8703, 0.8675, 0.6914], ["N", 0.9909, 0.2193, 0.8632], ["Si", 0.3215, 0.4709, 0.8232], ["N", 0.4522, 0.9263, 0.8056], ["Al", 0.0006, 0.07, 0.8845], ["Al", 0.6677, 0.1658, 0.6682], ["Al", 0.1078, 0.3925, 0.8848], ["N", 0.0928, 0.544, 0.8649], ["N", 0.7512, 0.3301, 0.8656], ["N", 0.3317, 0.1763, 0.9597], ["N", 0.7847, 0.9592, 0.744], ["N", 0.8265, 0.6734, 0.957], ["N", 0.4287, 0.6294, 0.8437], ["N", 0.5446, 0.271, 0.8111], ["Si", 0.2439, 0.9608, 0.7326], ["Si", 0.1116, 0.3625, 0.7202], ["Al", 0.6582, 0.675, 0.9423], ["N", 0.6325, 0.6937, 0.8987], ["N", 0.4988, 0.508, 0.6461], ["N", 0.6755, 0.8414, 0.6455], ["N", 0.8961, 0.4894, 0.8059], ["Si", 0.113, 0.3197, 0.7757], ["N", 0.6476, 0.318, 0.9607], ["N", 0.828, 0.5874, 0.8983], ["N", 0.9404, 0.8299, 0.791], ["Si", 0.4356, 0.5722, 0.7622], ["Si", 0.7374, 0.8804, 0.8813], ["Al", 0.5208, 0.1134, 0.7895], ["N", 0.4134, 0.0252, 0.75], ["N", 0.6583, 0.3402, 0.6528], ["N", 0.1512, 0.4268, 0.8087], ["N", 0.5252, 0.313, 0.734], ["Al", 0.3304, 0.8165, 0.7703], ["N", 0.0066, 0.6565, 0.6875], ["N", 0.4943, 0.9948, 0.9612], ["N", 0.552, 0.7402, 0.6918], ["N", 0.006, 0.4935, 0.964], ["Al", 0.1605, 0.6669, 0.9504], ["N", 0.5429, 0.3894, 0.902], ["Si", 0.7076, 0.7175, 0.6746], ["Si", 0.5086, 0.8094, 0.6617], ["Al", 0.3315, 0.286, 0.8838], ["N", 0.1436, 0.328, 0.9591], ["N", 0.947, 0.3439, 0.9107], ["N", 0.8226, 0.0211, 0.9065], ["N", 0.1578, 0.0608, 0.7424], ["Si", 0.9797, 0.3382, 0.9473], ["Al", 0.7892, 0.1392, 0.7407], ["N", 0.1538, 0.4878, 0.6916], ["Si", 0.5689, 0.1792, 0.7353], ["Si", 0.531, 0.4069, 0.6717], ["N", 0.3244, 0.6547, 0.9616], ["Al", 0.5901, 0.7917, 0.7306], ["Al", 0.9965, 0.689, 0.7845], ["Al", 0.8298, 0.0053, 0.9463], ["N", 0.2499, 0.9718, 0.6952], ["Al", 0.8069, 0.1791, 0.8837], ["N", 0.1749, 0.3309, 0.6446], ["N", 0.3573, 0.3345, 0.689], ["N", 0.6769, 0.1574, 0.7085], ["Al", 0.0108, 0.8342, 0.6672], ["Si", 0.5814, 0.256, 0.8834], ["N", 0.4222, 0.7219, 0.7549], ["Al", 0.721, 0.4073, 0.8291], ["Al", 0.8461, 0.3917, 0.7697], ["N", 0.1695, 0.7331, 0.806], ["N", 0.3128, 0.877, 0.8609], ["N", 0.6891, 0.5632, 0.8452], ["Si", 0.3166, 0.9811, 0.6616], ["N", 0.8358, 0.1639, 0.6501], ["N", 0.5988, 0.1271, 0.9046], ["N", 0.6311, 0.9341, 0.8622], ["Al", 0.5467, 0.8431, 0.8266], ["Al", 0.5787, 0.611, 0.8219], ["N", 0.492, 0.5042, 0.9586], ["N", 0.2898, 0.3085, 0.841], ["Al", 0.0867, 0.2346, 0.8295], ["Al", 0.8494, 0.8145, 0.8281], ["Al", 0.1139, 0.0213, 0.7853], ["N", 0.4216, 0.1847, 0.8659], ["N", 0.9908, 0.0126, 0.9614], ["Al", 0.4332, 0.6417, 0.8857], ["N", 0.8338, 0.688, 0.6463], ["Al", 0.0108, 0.6536, 0.7264], ["Al", 0.4759, 0.8222, 0.9444], ["N", 0.0281, 0.0128, 0.6464], ["N", 0.1532, 0.7875, 0.7488], ["Al", 0.8631, 0.0027, 0.6627], ["N", 0.9847, 0.3253, 0.7504], ["Si", 0.3841, 0.2024, 0.8302], ["N", 0.2589, 0.0373, 0.8127], ["N", 0.6846, 0.8008, 0.8098], ["Al", 0.3311, 0.2672, 0.7291], ["N", 0.828, 0.1759, 0.9612], ["N", 0.4924, 0.9795, 0.6519], ["N", 0.9976, 0.4873, 0.6459], ["Al", 0.4843, 0.9481, 0.8822], ["Al", 0.0787, 0.5484, 0.8236], ["Al", 0.3271, 0.4868, 0.6669], ["N", 0.1701, 0.1481, 0.9042], ["Al", 0.6529, 0.165, 0.9444], ["Al", 0.9651, 0.0133, 0.7216], ["N", 0.0804, 0.6776, 0.9158], ["Al", 0.9183, 0.4826, 0.8869], ["Si", 0.1319, 0.6267, 0.6672], ["N", 0.6187, 0.6439, 0.7492], ["Si", 0.6708, 0.5589, 0.8838], ["Al", 0.7671, 0.8172, 0.7729], ["Al", 0.512, 0.3491, 0.9434], ["N", 0.889, 0.8979, 0.8637], ["Si", 0.2883, 0.8932, 0.8244], ["Al", 0.1527, 0.1541, 0.9434], ["N", 0.2969, 0.4612, 0.9013], ["N", 0.0619, 0.1591, 0.7924], ["N", 0.1776, 0.8353, 0.9642], ["N", 0.3291, 0.1329, 0.6451], ["N", 0.037, 0.1962, 0.6999], ["N", 0.4015, 0.7799, 0.9061], ["Al", 0.8286, 0.53, 0.6668], ["N", 0.3352, 0.6668, 0.6488], ["Al", 0.0185, 0.3265, 0.6642]]}, "definitions": "The barrier for holes is the channel's valence edge less the insulator's, and that for electrons is the insulator's conduction edge less the channel's. By our own rule, the glass's valence edge passes over one filled level for every 20 anions, which in oxides usually puts it 0.2 to 0.7 eV under the highest, and with nitrogen can put it further. Its conduction edge passes over up to as many empty levels that are spread over fewer than ten atoms.", "run_times": ["r²SCAN and HSE06 on the channel's crystal (8 atoms): 8 s on 16 vCPUs (Intel Xeon).", "melt, quench and vibrations of the glass with PET-MAD, 6 runs (147 atoms): 3,031 to 4,917 s each on 4 vCPUs (AMD EPYC, Intel Xeon).", "r²SCAN relaxation of the glass in the DFT code, 6 runs (147 atoms): 111 to 225 s each on 16 vCPUs (AMD EPYC, Intel Xeon).", "levels of the glass in the DFT code, once with HSE06 and twice with dielectric-dependent PBE0, 6 runs (147 atoms): 266 to 1,274 s each on 16 vCPUs (Intel Xeon).", "melt and quench of the insulator on the channel with PET-MAD, 10 runs (302 atoms): 740 to 1,794 s each on 16 vCPUs (AMD EPYC, Intel Xeon).", "r²SCAN relaxation of the stack in the DFT code, 10 runs (398 atoms): 158 to 605 s each on 16 vCPUs (AMD EPYC, Intel Xeon)."]}